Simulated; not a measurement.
{"formula": "MgZn3S4", "space_group": "I-42m", "property": "lattice thermal conductivity", "of": {"temperature_K": 300}, "method": {"name": "the phonons' Boltzmann equation with three-phonon, four-phonon and isotope scattering, and wave-like tunnelling between branches, on forces from r²SCAN", "program": "The DFT code, phono3py 4.13 and FourPhonon 1.3, with our own scripts for the force constants", "known_error": "In our test of r²SCAN near 300 K on 44 crystals that are bonded in three dimensions, it lay typically 13% above single crystals' measured values and 50% above polycrystals', and one in ten was off by a factor of 2."}, "notes": ["Mg and Zn are ordered here on sites with like surroundings, over which a real sample may mix them at random. The conductivity is the ordered model's. Scattering by disorder is left out, so the disordered alloy's may be several times lower, above all where it mixes unlike masses.", "The conductivity is a mean over directions, for the perfect lattice as it is at 0 K, whether or not that survives to this temperature.", "The force constants were fitted to the forces in 140 randomly displaced supercells, with Born charges found by perturbation theory with r²SCAN.", "The strongest bonds set the cubic forces' share, which says little of a loosely held atom.", "The carriers' medians are weighted by the heat that each mode carries, and that of the free path needn't be the product of the other two. These medians follow whichever modes still carry the heat, so more scattering can raise them.", "Branches are counted from the lowest at each wavevector.", "The phonons' mesh has 1,210 wavevectors, and a listed mode's share of the heat is that of all its equivalent wavevectors together. The modes nearest Γ also stand for the longer waves that the mesh misses, so their shares, and those of the lowest frequencies, depend on the mesh.", "Tunnelling between branches is in the conductivity, and is left out of the shares of the heat and of the medians.", "The grains' walls are taken to scatter every phonon. The values by axis within one grain include tunnelling.", "An element's sites are numbered in the order in which the structure lists them.", "Wavevectors q are in the reciprocal axes of the conventional cell.", "The remaining notes are on the crystal's structure and ground state.", "The gap in r²SCAN is typically 20 to 30% too narrow, by our tests."], "structure": {"cell": {"a": 5.459, "c": 10.907}, "sites": [["Mg", "2a", 0, 0, 0], ["Zn", "2b", 0, 0, 0.5], ["Zn", "4d", 0, 0.5, 0.25], ["S", "8i", 0.2423, 0.2423, 0.3718]], "relaxed_in": "r²SCAN", "starting_structure": "a calculated one from the Alexandria database"}, "values": {"conductivity_W_per_m_K": 19, "conductivity_by_axis_W_per_m_K": {"a": 19, "b": 19, "c": 19}, "isotopically_pure_conductivity_W_per_m_K": 20, "conductivity_in_100_nm_grains_W_per_m_K": 6.2, "conductivity_by_axis_within_one_100_nm_grain_W_per_m_K": {"a": 6.4, "b": 6.4, "c": 5.8}, "frequency_below_which_heat_is_carried_in_100_nm_grains_cm-1": {"50%": 63, "90%": 130}, "percent_of_heat_by_the_lowest_three_branches_in_100_nm_grains": 75, "lattice_thermal_diffusivity_mm2_per_s": 10, "isochoric_heat_capacity_MJ_per_m3_K": 1.83, "heat_carriers": {"median_free_path_nm": 310, "median_speed_km_per_s": 2.9, "median_lifetime_ps": 100, "percent_of_heat_capacity_that_carries_half_the_heat": 0.75}, "frequency_below_which_heat_is_carried_cm-1": {"50%": 47, "90%": 81}, "percent_of_heat_by_frequency_cm-1": {"0 to 20": 15, "20 to 40": 24, "40 to 60": 35, "60 to 80": 17, "80 to 100": 3, "100 to 120": 2, "over 120": 5}, "percent_of_heat_by_branch": {"1": 38, "2": 32, "3": 21, "4": 1, "5": 1, "6": 1, "7 to 24": 6}, "modes_that_carry_the_most_heat": [{"branch": 3, "at": "q = (1/11, 0, 1/5)", "equivalent_wavevectors": 8, "frequency_cm-1": 47, "speed_km_per_s": 5.5, "lifetime_ps": 100, "percent_of_heat": 4.4}, {"branch": 1, "at": "q = (1/11, 0, 0)", "equivalent_wavevectors": 4, "frequency_cm-1": 17, "speed_km_per_s": 3.1, "lifetime_ps": 560, "percent_of_heat": 4.2}, {"branch": 3, "at": "q = (1/11, 0, 0)", "equivalent_wavevectors": 4, "frequency_cm-1": 29, "speed_km_per_s": 5.2, "lifetime_ps": 190, "percent_of_heat": 3.9}, {"branch": 2, "at": "q = (1/11, 0, 0)", "equivalent_wavevectors": 4, "frequency_cm-1": 18, "speed_km_per_s": 3.3, "lifetime_ps": 450, "percent_of_heat": 3.7}, {"branch": 3, "at": "q = (1/11, 1/11, 0)", "equivalent_wavevectors": 4, "frequency_cm-1": 44, "speed_km_per_s": 5.5, "lifetime_ps": 120, "percent_of_heat": 2.5}, {"branch": 3, "at": "q = (1/11, 1/11, 1/5)", "equivalent_wavevectors": 8, "frequency_cm-1": 61, "speed_km_per_s": 5.7, "lifetime_ps": 61, "percent_of_heat": 2.4}, {"branch": 2, "at": "q = (2/11, 1/11, 2/5)", "equivalent_wavevectors": 16, "frequency_cm-1": 50, "speed_km_per_s": 3.2, "lifetime_ps": 110, "percent_of_heat": 2.3}, {"branch": 1, "at": "q = (0, 0, 1/5)", "equivalent_wavevectors": 2, "frequency_cm-1": 20, "speed_km_per_s": 3.2, "lifetime_ps": 460, "percent_of_heat": 2.1}], "heat_capacity_weighted_anharmonic_linewidth_percent_of_frequency": 1.4, "cubic_forces_at_classical_thermal_displacements_percent_of_harmonic": 21, "four_phonon_percent_of_heat_carrying_phonons_scattering": 12, "tunnelling_percent_of_conductivity": 1}, "ground_state": {"method": "r²SCAN", "program": "dft", "energy_above_hull_meV_per_atom": 17, "magnetic_order": "none"}, "notes_on_the_results": {"notes": ["The conductivity would be 14% higher without four-phonon scattering, and unchanged in the relaxation-time approximation.", "Our own correction for the longest sound waves, which phono3py's mesh samples poorly, gives 14% of the conductivity.", "By the fitted force constants, the lowest optical mode at Γ is 98 cm⁻¹, moving the atoms mostly perpendicular to c, with 76% of its kinetic energy on Zn (38% on Zn2 and 37% on Zn1) and 19% on S; and the lowest mode of the waves that double the cell, at q = (1/2, 1/2, 0), is 70 cm⁻¹, moving the atoms mostly perpendicular to c, with 75% of its kinetic energy on Zn (75% on Zn2) and 25% on S. A mode can be low because its atoms are heavy, so these shares needn't show which atom is held most loosely.", "A separate calculation of its harmonic spectrum, by frozen waves, found no imaginary mode at its own wavevectors."]}, "run_times": {"this_property": ["Drawing of randomly displaced supercells: 2 s on 4 vCPUs (Intel Xeon).", "r²SCAN single point, 70 runs: from 6 s (40 atoms, 9 k-points) to 25 s (40 atoms, 24 k-points) on 16 vCPUs, summing to 13 min.", "r²SCAN single point, 74 runs: from 13 s (24 atoms, 9 k-points) to 30 s (32 atoms, 12 k-points) on 4 vCPUs (AMD EPYC), summing to 28 min.", "r²SCAN DFPT permittivity and Born charges with their ground state (8 atoms, 5×5×5 k-mesh, further k-points of its own for the field's response): 6 s on 16 vCPUs (AMD EPYC).", "phono3py and FourPhonon, phonon Boltzmann transport with three-phonon scattering and randomly sampled four-phonon processes, after a fit of force constants to given forces (8 atoms, 1,210 three-phonon q-points): 3.4 min on 16 vCPUs (AMD EPYC).", "Together these used 6.3 vCPU-hours."]}}